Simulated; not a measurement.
{"formula": "LuFe6Sn6", "space_group": "P6/mmm", "property": "electric field gradients and quadrupole couplings", "method": {"name": "r²SCAN", "program": "dft", "known_error": "In our tests on 74 crystals, none a known magnet or with a U, 83 quadrupole couplings lay typically 10% from the measured ones, but small ones can be far off, and in four salts with nearly degenerate d orbitals Fe's Mössbauer splittings were mostly 1.6 to 3 times too large."}, "notes": ["The gradients are for atoms at rest. Vzz is the tensor's principal value of largest size. A coupling is the size of eQVzz/h, for the isotope's tabulated quadrupole moment Q (Stone, IAEA, INDC(NDS)-0833, 2021). A site's number counts its element's sites in the structure's order.", "Spin–orbit coupling is left out, which can move the gradients at and beside Lu and Sn. In our tests it moved some heavy elements' by next to nothing, and Bi's in Bi₂Se₃ by over half.", "The gradients are those of the magnetic state, whose order, uneven filling of the orbitals or slight distortion can give a site a gradient or an asymmetry that the structure's symmetry forbids. Where it makes a site's atoms differ, the largest is given. An NQR line leaves out the hyperfine field of that order, which would split it.", "The remaining notes are on the crystal's structure and ground state.", "r²SCAN puts the magnetic metals Cr, Fe and Co too low in energy beside many of their compounds, so one that has been made can seem unstable, most of all where that element is among its competing phases. r²SCAN puts grey tin, the reference for Sn, about 0.1 eV per atom too far below white tin, the metal (against the real difference in Mehl et al., arXiv:2010.07168). So a metal's formation energy can be about 0.1 eV too high for each Sn atom, as our fit to measured intermetallics also finds, with a wide scatter. That changes its energy above the hull only where elemental Sn is a competing phase.", "r²SCAN can give a metal moments that are too large, or that the real one lacks, and can choose the wrong order."], "caution": "Some of these results are doubtful; see the notes after them.", "structure": {"cell": {"a": 5.395, "c": 8.932}, "sites": [["Lu", "1a", 0, 0, 0], ["Fe", "6i", 0.5, 0, 0.2468], ["Sn", "2c", "1/3", "2/3", 0], ["Sn", "2d", "1/3", "2/3", 0.5], ["Sn", "2e", 0, 0, 0.3347]], "relaxed_in": "r²SCAN", "starting_structure": "a calculated one from the Materials Project"}, "values": {"sites": {"Lu": {"Vzz_1e21_V_per_m2": -1.59, "asymmetry": 0.0, "Vzz_axis": "along c (towards a neighbouring Sn)", "isotope": "175Lu", "quadrupole_coupling_size_MHz": 134, "highest_NQR_line_MHz": 28.8}, "Fe": {"Vzz_1e21_V_per_m2": 3.32, "asymmetry": 0.79}, "Sn1": {"Vzz_1e21_V_per_m2": -13.8, "asymmetry": 0.0}, "Sn2": {"Vzz_1e21_V_per_m2": -20.8, "asymmetry": 0.0}, "Sn3": {"Vzz_1e21_V_per_m2": -3.68, "asymmetry": 0.0}}}, "ground_state": {"method": "r²SCAN", "program": "dft", "energy_above_hull_meV_per_atom": 59, "magnetic_order": "antiferromagnetic"}, "notes_on_the_results": {"notes": ["At Fe, Sn1, Sn2 and Sn3, a coarser mesh of k-points may change the gradient by up to a quarter, or by 0.04 × 10²¹ V/m² where it is small."]}, "run_times": {"this_property": ["r²SCAN single point with electric field gradients, 2 runs (13 atoms, spin-polarised): 50 s (486 k-points) and 85 s (1,008 k-points) on 16 vCPUs (AMD EPYC)."]}}